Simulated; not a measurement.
{"formula": "Sc5Si2S2", "space_group": "Cmce", "property": "electric field gradients and quadrupole couplings", "method": {"name": "r²SCAN", "program": "dft", "known_error": "In our tests on 74 crystals, none a known magnet or with a U, 83 quadrupole couplings lay typically 10% from the measured ones, but small ones can be far off, and in four salts with nearly degenerate d orbitals Fe's Mössbauer splittings were mostly 1.6 to 3 times too large."}, "notes": ["The gradients are for atoms at rest. Vzz is the tensor's principal value of largest size. A coupling is the size of eQVzz/h, for the isotope's tabulated quadrupole moment Q (Stone, IAEA, INDC(NDS)-0833, 2021). A site's number counts its element's sites in the structure's order.", "The gradients are those of the magnetic state, whose order, uneven filling of the orbitals or slight distortion can give a site a gradient or an asymmetry that the structure's symmetry forbids. Where it makes a site's atoms differ, the largest is given. An NQR line leaves out the hyperfine field of that order, which would split it."], "caution": "Some of these results are doubtful; see the notes after them.", "structure": {"cell": {"a": 13.319, "b": 6.986, "c": 7.009}, "sites": [["Sc", "4a", 0, 0, 0], ["Sc", "16g", 0.1375, 0.1684, 0.335], ["Si", "8f", 0, 0.1263, 0.6255], ["S", "8d", 0.2009, 0, 0]], "relaxed_in": "r²SCAN", "starting_structure": "a calculated one from the Alexandria database"}, "values": {"sites": {"Sc1": {"Vzz_1e21_V_per_m2": 5.05, "asymmetry": 0.05, "Vzz_axis": "along a (towards a neighbouring S)", "isotope": "45Sc", "quadrupole_coupling_size_MHz": 26.9, "highest_NQR_line_MHz": 5.75}, "Sc2": {"Vzz_1e21_V_per_m2": -0.94, "asymmetry": 0.91, "Vzz_axis": "at 34° to its shortest bond (to S)", "isotope": "45Sc", "quadrupole_coupling_size_MHz": 4.98, "highest_NQR_line_MHz": 0.973}, "Si": {"Vzz_1e21_V_per_m2": 2.65, "asymmetry": 0.14}, "S": {"Vzz_1e21_V_per_m2": 1.09, "asymmetry": 0.12, "isotope": "33S", "quadrupole_coupling_size_MHz": 1.83, "highest_NQR_line_MHz": 0.918}}}, "ground_state": {"method": "r²SCAN", "program": "dft", "energy_above_hull_meV_per_atom": 78, "magnetic_order": "ferromagnetic"}, "notes_on_the_results": {"notes": ["At Si and S, a coarser mesh of k-points may change the gradient by up to a quarter, or by 0.04 × 10²¹ V/m² where it is small.", "Where the asymmetry is near 1, Vzz's sign and axis say little.", "The remaining notes are on the crystal's structure and ground state.", "DFT often gives a metal weak moments that the real one lacks, so this one's may not be real."]}, "run_times": {"this_property": ["r²SCAN single point with electric field gradients, 2 runs (18 atoms, spin-polarised): 47 s (300 k-points) and 69 s (640 k-points) on 16 vCPUs (AMD EPYC)."]}}